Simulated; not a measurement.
{"formula": "BaAu2GaSn", "space_group": "P4/nmm", "property": "optical response and colour of a metal", "method": {"name": "r²SCAN", "program": "dft", "known_error": "In our tests on 21 metals, its reflectance near 633 nm missed the measured one by 4 percentage points in the median, but by 19 to 28 in copper, TiN and AuAl₂, and in an earlier test by 38 in VN."}, "notes": ["The spectrum is that of independent particles, without local fields or spin–orbit coupling. The free electrons' damping isn't calculated, but taken as 0.1 eV. The transitions between bands are smeared by 0.1 eV, and their lifetimes, which would smooth peaks and dips, are left out.", "A reflectance is a flat surface's at normal incidence, and the colour is that of its mirror reflection in daylight. They and ε are means over polarisations. The film is free-standing and has that mean ε, and the sunlight is AM1.5G. The sphere is far smaller than the wavelength, and a value for a range is a mean over photon energy.", "r²SCAN puts the filled d bands of Au too high, so any transitions from them begin too low, in a true metal by some tenths of an eV.", "The lowest plasmon is taken as the first energy at which ε₁ rises through zero with an ε₂ under 2, or under 5 if that zero is sharp. The strongest peak of energy loss can lie far higher. Over 8 eV ε₁ often grazes zero, so the plasmon can be many eV wide, and another zero could have counted. Its energy hasn't been tested against measurement."], "structure": {"origin_choice": 2, "cell": {"a": 4.785, "c": 10.704}, "sites": [["Ba", "2c", 0.25, 0.25, 0.2394], ["Au", "2a", 0.75, 0.25, 0], ["Au", "2c", 0.25, 0.25, 0.6494], ["Ga", "2c", 0.25, 0.25, 0.892], ["Sn", "2b", 0.75, 0.25, 0.5]], "relaxed_in": "r²SCAN", "starting_structure": "a calculated one from the Open Quantum Materials Database"}, "values": {"unscreened_plasma_energy_of_free_electrons_eV": 4.51, "least_unscreened_plasma_energy_over_polarisations_eV": 2.44, "polarisation_of_plasmon_and_onset": "across c", "lowest_plasmon_eV": 10.85, "interband_onset_eV": null, "reflectance_percent": {"450 nm": 56, "550 nm": 62, "633 nm": 63, "650 nm": 63}, "permittivity_at_633_nm": {"ε1": -8.7, "ε2": 19}, "interband_ε2": {"0.5 eV": 51, "0.75 eV": 39, "1 eV": 35, "1.25 eV": 36, "1.5 eV": 22, "2 eV": 18, "3 eV": 7.3, "5 eV": 6.4}, "plasmonic_quality_−ε1/ε2_at_633_nm": 0.46, "colour_CIELAB": {"L*": 83, "a*": 0, "b*": 4, "C*": 4}, "sunlight_absorbed_by_an_opaque_piece_percent": 36, "daylight_through_a_10_nm_film_percent": 27, "width_of_hyperbolic_range_eV": 0.0, "absorption_of_a_small_sphere_in_water_um2_per_um3": {"400 to 700 nm": 22, "700 to 1350 nm": 4.9}, "mean_interband_ε2_from_800_to_2500_nm": 36}, "ground_state": {"method": "r²SCAN", "program": "dft", "energy_above_hull_meV_per_atom": 0, "magnetic_order": "none"}, "notes_on_the_results": {"notes": ["The free electrons' plasma energy is 4.51 eV (5.2 across c and 2.4 along c). The plasmon is given for light polarised across c, where the crystal conducts best. With the transitions between bands, the lowest plasmon lies at 10.85 eV, where that polarisation's ε₁ rises through zero and ε₂, with the free electrons' part, is 1.2.", "For light polarised across c, the ε₂ of the transitions between bands is already over 1 at 0.3 eV, the lowest energy that is looked at, so no onset is given. A clear window, in which it stays under 1 just above the plasmon, is looked for only where the plasmon lies under 5 eV.", "At 633 nm, depending on the polarisation, it reflects 64% across c and 62% along c, a contrast of 3 points by the unrounded values.", "The absorption of a small sphere of it in water has no strong, clear peak between 0.5 and 5 eV, but rises to 71 μm² per μm³ by 5 eV. The sphere's plasmon needs ε₁ near −3.5 and a small ε₂.", "From 3.08 eV to 4.19 eV, ε₁ is negative for one polarisation and positive for another, and that is the widest of several such stretches. But to count as hyperbolic it has to be larger in size than ε₂ in both, and no such range is 0.05 eV wide. Within that stretch it comes nearest at 3.28 eV, where ε is −4.1 + 6.5i across c and 1.8 + 7.3i along c."]}, "run_times": {"this_property": ["r²SCAN single point with independent-particle optics (10 atoms, 256 k-points, 128-point k-mesh for the optics, 157 bands, k·p interpolation between the k-points): 2.1 min on 4 vCPUs (AMD EPYC)."]}}